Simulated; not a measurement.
{"formula": "Ba8Sb5I", "space_group": "I-4", "property": "orbital make-up of the electronic states", "method": {"name": "r²SCAN+rVV10, with Löwdin's projections of the states", "program": "our DFT code", "known_error": "In our tests on 61 crystals, our DFT code and VASP agreed within 0.05 eV on a centre and 1 point on a share nine times in ten, but another choice of orbitals often changes a share by 10 to 60% of itself, and typically moves a centre by 0.1 eV, or by 0.3 for an early metal's d and 0.7 for a metal's p."}, "notes": ["Our DFT code projects the states on free atoms' orbitals, made orthogonal by Löwdin's method, and our own script averages over energy, so counts and shares are approximate.", "A shell's centre is the mean energy of the middle 80% of its filled states, over all its element's atoms, and its marks are the means around their 10% and 90% points. Its count includes its share of the bonds, so a formally empty shell has one too.", "Energies are from the valence-band top, and states are counted down to −17 eV. A shell may have gaps between its marks, so its centre is a mean and needn't be a level. Weight in a distant band can pull a mark far out, and the centre too.", "The shares of the highest filled and the lowest empty state are means over any states that are degenerate with them. Those within 0.3 eV can differ, since a flatter band nearby can outweigh that state.", "The rest of the states lies in shells that aren't named, such as most elements' outer s, or in no orbital, as between the atoms. Most metals' empty p shells aren't projected on, so their neighbours' counts and shares take in part of that weight.", "The empty d shell of Ba is projected on for the shares, and not for the counts.", "The d shell of Ba is wide enough to take in part of the neighbours' states, so its weight in the filled states can be too high.", "These states are calculated without spin–orbit coupling, which would split Ba 5p, I 5p and Sb 5p.", "The remaining notes are on the crystal's structure and ground state.", "The gap in r²SCAN+rVV10 is typically 20 to 30% too narrow, by our tests.", "With spin–orbit coupling a gap in r²SCAN+rVV10 is usually too narrow, so it needn't be nearer the real one than the gap without."], "structure": {"cell": {"a": 10.489, "c": 10.463}, "sites": [["Ba", "8g", 0.0726, 0.3154, 0.9358], ["Ba", "8g", 0.0773, 0.1664, 0.3037], ["Sb", "2a", 0, 0, 0], ["Sb", "8g", 0.1306, 0.2478, 0.6208], ["I", "2c", 0, 0.5, 0.25]], "relaxed_in": "r²SCAN+rVV10", "starting_structure": "a calculated one from the Alexandria database"}, "values": {"filled_shells": {"Ba 5p": {"electrons_per_atom": 6.0, "centre_eV": -13.51, "lower_mark_eV": -13.9, "upper_mark_eV": -13.3}, "Sb 5s": {"electrons_per_atom": 1.8, "centre_eV": -7.7, "lower_mark_eV": -8.0, "upper_mark_eV": -7.6}, "Sb 5p": {"electrons_per_atom": 5.0, "centre_eV": -0.9, "lower_mark_eV": -1.7, "upper_mark_eV": -0.3}, "I 5p": {"electrons_per_atom": 5.7, "centre_eV": -4.35, "lower_mark_eV": -4.4, "upper_mark_eV": -4.2}}, "shares_within_0.3_eV_of_the_valence_band_top_percent": {"Sb 5p": 73, "Ba 5d": 22, "the rest": 4}, "shares_within_0.3_eV_of_the_conduction_band_bottom_percent": {"Ba 5d": 89, "Sb 5p": 3, "Sb 5s": 1, "the rest": 7}, "shares_of_the_highest_filled_state_percent": {"Sb 5p": 78, "Ba 5d": 16, "I 5p": 2, "the rest": 4}, "shares_of_the_lowest_empty_state_percent": {"Ba 5d": 94, "Sb 5s": 1, "Sb 5p": 1, "the rest": 4}}, "ground_state": {"method": "r²SCAN+rVV10", "program": "our DFT code", "energy_above_hull_meV_per_atom": 0, "magnetic_order": "none"}, "notes_on_the_results": {"notes": ["The highest energy at which Ba 5p holds most of the states is −13.21 eV, and the next band begins 5.05 eV above that."]}, "run_times": {"this_property": ["Our DFT code, r²SCAN+rVV10 single point with density of states, 2 runs (14 atoms, 4×4×4 k-mesh, 8×8×8 k-mesh for the density of states): 2.2 to 2.4 min each on 16 vCPUs (Intel Xeon).", "Of these, the runs added for the analysis of the shells (methods run: r²SCAN+rVV10) used 35 vCPU-minutes.", "Of these, the runs added for the analysis of the band edges (methods run: r²SCAN+rVV10) used 38 vCPU-minutes.", "A calculation may also rest on runs that weren't added for it."]}}